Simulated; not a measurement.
{"formula": "ScTi2Cu4", "space_group": "I4/mmm", "property": "surface energy and work function", "of": {"face": "(1 0 1)", "termination": "half a plane of Sc, with Cu at 0.43 Å beneath it as cut"}, "method": {"name": "r²SCAN on a slab", "program": "dft", "known_error": "In our r²SCAN tests, work functions were 0.2 eV too low on average and up to 0.7 (37 faces of 16 crystals), and five elements' mean surface energies within 21% of measurement; compounds' are untested."}, "notes": ["The surface stress is rough: in our test on one face of a metal, it went from 0.8 to 1.9 N/m with the mesh and the thickness.", "The cut leaves half of one plane on each side, and a face that ends in a whole plane can have very different values.", "The cut breaks 15.5 Sc–Cu (2.71 to 2.79 Å), 12.4 Cu–Cu (2.56 Å), 12.4 Ti–Cu (2.64 Å), 12.4 Ti–Ti (2.80 to 3.16 Å) and 3.1 Sc–Sc (3.16 Å) bonds per nm², for the two new faces together.", "The slab is bare and stoichiometric. A learned potential (PET-OMat) chose its cut and starting positions, from which r²SCAN relaxed it. A reconstruction may have been missed, and no other thickness was tried."], "structure": {"cell": {"a": 3.162, "c": 20.154}, "sites": [["Sc", "2a", 0, 0, 0], ["Ti", "4e", 0, 0, 0.2917], ["Cu", "4e", 0, 0, 0.1384], ["Cu", "4e", 0, 0, 0.4237]], "relaxed_in": "r²SCAN", "starting_structure": "a calculated one, made by putting other elements into a structure from the Materials Project or the Crystallography Open Database and relaxing it with the learned potential PET-OMat", "slab": {"atoms": 56, "thickness_A": 12.5, "surface_cell": {"a": 3.16, "b": 20.4, "gamma": 90.0}}}, "values": {"surface_energy_J_per_m2": 2.12, "work_function_eV": 3.6, "tensile_surface_stress_averaged_over_directions_N_per_m": 1.6, "outer_atoms_move_out_from_slab_middle_A": {"Sc": 0.01}}, "ground_state": {"method": "r²SCAN", "program": "dft", "energy_above_hull_meV_per_atom": 13, "magnetic_order": "none"}, "notes_on_the_results": {"notes": ["Another cut of this face gives 2.04 J/m²."]}, "run_times": {"this_property": ["The learned potential PET-OMat, first guess at the structure, which DFT may not use (7 atoms): 14 s on 4 vCPUs (Intel Xeon).", "The learned potential PET-OMat, screening and relaxations of candidate slabs, 3 runs (at most 112 atoms): from 27 s (1 face) to 3.7 min (14 faces) on 16 vCPUs (AMD EPYC), summing to 4.9 min.", "r²SCAN relaxation in a fixed cell, 4 runs (cell with vacuum, 4 steps): from 24 s (14 atoms, 144 k-points) to 3.0 min (56 atoms, 24 k-points) on 16 vCPUs (Intel Xeon), summing to 5.9 min.", "r²SCAN single point, 4 runs: from 59 s (14 atoms, 1,134 k-points) to 2.8 min (56 atoms, 54 k-points, cell with vacuum) on 16 vCPUs (Intel Xeon), summing to 7.7 min.", "r²SCAN single point, 4 runs: from 83 s to 2.6 min (both of those: 7 atoms, 2,268 k-points) on 4 vCPUs (Intel Xeon), summing to 8.6 min.", "Together these used 5.5 vCPU-hours.", "These runs were for 4 cuts of its faces together."]}}